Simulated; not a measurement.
{"formula": "ScPaMoO6", "space_group": "P-31c", "property": "band gap", "method": {"name": "HSE06, without phonons or spin–orbit coupling", "program": "dft", "known_error": "In our one test on a magnet of a 4d or 5d metal HSE06's gap was about 2 eV wider than the measured one, and in 44 magnetic insulators of 3d metals it missed by 0.7 eV on average."}, "notes": ["Spin–orbit coupling, which is left out, may narrow this gap, as it does those of UO₃'s forms by 0.4 to 1.0 eV (Wei et al., 2025).", "Without it, HSE06's gaps for four of those are 0.3 to 1.3 eV wider than the measured ones.", "HSE06 with spin–orbit coupling isn't set up here for magnets.", "The remaining notes are on the crystal's structure and ground state.", "Few compounds of Pa have been made, so a missing competing phase is likelier than usual.", "Without a U, r²SCAN can turn an insulating oxide or halide with moments into a metal.", "r²SCAN can give a metal moments that are too large, or that the real one lacks, and can choose the wrong order."], "caution": "Some of these results are doubtful; see the notes after them.", "structure": {"cell": {"a": 5.418, "c": 9.055}, "sites": [["Sc", "2b", 0, 0, 0], ["Pa", "2c", "1/3", "2/3", 0.25], ["Mo", "2d", "2/3", "1/3", 0.25], ["O", "12i", 0.0239, 0.3456, 0.6293]], "relaxed_in": "r²SCAN", "starting_structure": "a calculated one from the Alexandria database"}, "values": {"band_gap_eV": 1.32, "gap_type": "direct", "valence_top_at": "Γ", "conduction_bottom_at": "Γ", "least_direct_gap_eV": 1.32, "band_gap_with_spin_orbit_eV": null}, "ground_state": {"method": "r²SCAN", "program": "dft", "energy_above_hull_meV_per_atom": 213, "band_gap_eV": 0.0, "band_gap_with_spin_orbit_eV": 0.0, "magnetic_order": "ferromagnetic", "kind_of_order_is_decided_in_this_method": false}, "notes_on_the_results": {"notes": ["Both edges belong to the majority spin.", "HSE06 can hold up moments and open a false gap in a compound of a 4d or 5d metal that is really a metal, as many ruthenates and molybdates are.", "The structure was relaxed as a metal's, since r²SCAN leaves it no gap.", "The remaining notes are on the crystal's structure and ground state.", "The magnetic order is undecided, since the lowest states are too close to rank with confidence.", "The gap depends on the order: in r²SCAN and on the same k-points, another state, with opposed spins and no net moment, has a gap of 0.22 eV.", "The Mo ions lie on a symmetry axis and, by a rough count from the net moment, may have their d level partly filled, and no run started from a Jahn–Teller distortion that alternates from ion to ion. So r²SCAN could have missed a gap that needs such a distortion, or an order of the orbitals or charges."]}, "run_times": {"this_property": ["HSE06 single point with band energies (18 atoms, 75 k-points, bands at 5 k-points, spin-polarised): 3.0 min on 16 vCPUs (AMD EPYC)."]}}